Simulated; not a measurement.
{"material": "Hf0.5Zr0.5O2 with Ga on 12.5% of the cation sites and compensating vacancies on 3.12% of the O sites, as a (111) film at -2% biaxial strain", "series": ["Hf0.5Zr0.5O2 with 2n Ga on cation sites and n anion vacancies, in a cell of 32 formula units, as a (111) film at -2% strain: the number n changes", "Hf0.5Zr0.5O2 with 4 X on cation sites and 2 anion vacancies, in a cell of 32 formula units, as a (111) film at -2% strain: the element X changes", "Hf0.5Zr0.5O2 with 4 Ga on cation sites and 2 anion vacancies, in a cell of 32 formula units, as a (111) film: the strain changes", "Fluorite oxides with 4 Ga on cation sites and 2 anion vacancies, in a cell of 32 formula units, as a (111) film at -2% strain: the host changes"], "method": "Plane-wave PAW DFT in our DFT code, with static nuclei, in a neutral periodic cell of 32 formula units, Hf14Zr14Ga4O62. Structures were searched with the learned potential PET-MAD, which also proposed the steps, and relaxed on r²SCAN+rVV10's forces at the k-point (¼, ¼, ¼). Values in r²SCAN, PBEsol and LDA are each relaxed again in that functional, on its own lattice, and HSE06's are single points on the r²SCAN+rVV10 structures. Energies, gaps and charges are taken on four k-points that include Γ, after a search for lower electronic states, which also tries spin in the main method, and in the others if the gap is narrow. A gap is between the last filled and the first empty level there, a defect's included. The smooth cutoff is centred at 570 eV, or 510 eV in HSE06. The film is a bulk cell with no surfaces, whose plane is held at this strain from the same composition's stress-free polar phase (positive is tensile). It can stretch and shear out of that plane. The polar phase's long axis is a, its polar and spacer layers alternate along b, and its polar axis is c. Space groups are those of the pure oxides. Each phase was tested for a plateau by relaxing its atoms further, towards 0.001 eV/Å, and then its cell if they moved, and any fall of over 0.5 meV per formula unit was kept. The cations are in one fixed quasi-random arrangement. Coordinations are Hoppe's effective ones, with their weighted bond lengths. PET-MAD tried each compensating vacancy or guest anion on each site in turn, separately in each stress-free phase. With several such vacancies that reaches only a few of their arrangements, so a phase's lowest one may lie several to tens of meV per formula unit under the one that is given. The search for the tetragonal phase leans against forms in which Hf and Zr lose their eighth bond, and of two searches for a sevenfold phase, one that keeps it whole is preferred to one that half collapses. Each rival phase is clamped to the same plane, in the lowest of the orientations that fit it best. The polar phase has the film's named orientation, and is listed again in its own lowest one, which is the fair match for its rivals. Lattices are in the first one's axes. The orientations that are tried follow the pure phase's shape and symmetry, so with dopants or vacancies an untried one can lie lower. The other methods keep the main one's orientations, which needn't be their lowest, as the functionals differ in how far they favour a denser one. A phase that wasn't found may last in an orientation that fits less well. Two cells' levels are lined up by the mean electrostatic potential at their O atoms. There is no vibrational, surface or interface energy.", "known_errors": ["The checks against measurements give mean differences, for r²SCAN+rVV10 unless another method is named. Our marks were set beforehand. A value's is in brackets, and changes between compositions or stresses have to be within 50% of their size, with 80% going the right way.", "The polar phase's lattice constants, against measured ones of HfO2 with Ce, Y or Zr and of ZrO2: 0.6% off on 16 values (mark 1%). This met our marks.", "The HSE06 gap, against a film of Hf0.5Zr0.5O2: 6% too high on 1 value (mark 10%). This met our marks.", "The tetragonal phase's energy over the monoclinic's at 0 K, against the heats of that change in hot HfO2 and ZrO2: 28% too high on 2 values (mark 30%); the change is 98% off. This missed our marks.", "Whether the dopants with which one lab found a high remanent polarisation (Y, La, Sr, Ba, Nd, Sm and Er) favour polar over monoclinic HfO2, at 6.25%, more than those with a low one (Al, Ga, In, Mg, Co and Ni): 42 of 42 pairs go the right way. This met our marks. The order within either group wasn't tested.", "Which way HfO2's phases move with more Y, Sr, Ba, Mg or Ce, against experiment: 5 of 6 go the right way. This met our marks. The wrong one is Mg's.", "Other dopants weren't checked, nor the effects of vacancies or strain.", "VASP's r²SCAN+rVV10 differs by 6% on 23 energies (of 36 meV per formula unit on average).", "In undoped crystals, on 33 energies (of 47 meV per formula unit on average), the differences from the RPA are 6% for r²SCAN+rVV10, 33% for r²SCAN, 13% for PBEsol, 35% for LDA and 50% for HSE06.", "A doped cell's stress-free phases are searched twice, the second time harder. So a lower form may remain.", "Another quasi-random arrangement of the dopants changed 84 energies between phases by 24% on average, and 28 meV per formula unit at most."], "doubts": ["Some of these results are doubtful; see the notes after them."], "energy_over_the_monoclinic_phase_meV_per_formula_unit": {"antipolar orthorhombic (Pbca)": {"r²SCAN+rVV10": 13.8, "r²SCAN": 35.2, "PBEsol": 25.2, "LDA": 8.0, "HSE06": 52.6, "methods_agree_on_the_sign": "yes"}, "tetragonal (P4₂/nmc)": {"r²SCAN+rVV10": -37.9, "r²SCAN": -18.4, "PBEsol": -27.5, "LDA": -52.4, "HSE06": -9.6, "methods_agree_on_the_sign": "yes"}, "best-oriented polar": {"r²SCAN+rVV10": 8.6, "r²SCAN": 21.2, "HSE06": 31.6, "methods_agree_on_the_sign": "yes among these, but there is no value in PBEsol and LDA"}}, "lowest_of_these": {"r²SCAN+rVV10": "tetragonal", "r²SCAN": "tetragonal", "PBEsol": "tetragonal", "LDA": "tetragonal", "HSE06": "tetragonal"}, "phases": {"polar orthorhombic (Pca2₁)": {"search": "PET-MAD relaxed 1 start, of which 0 kept this phase, and r²SCAN+rVV10 refined 1.", "not_found": "In r²SCAN+rVV10 it relaxed to a structure nearer to the tetragonal phase. It ended 0.35 Å rms from the pure tetragonal phase, with 3 atoms over 0.7 Å from its sites, and 30% of the way to the polar phase. That end lies at -1.9 meV per formula unit from the monoclinic phase."}, "monoclinic (P2₁/c)": {"search": "PET-MAD relaxed 18 starts, of which 18 kept this phase, and r²SCAN+rVV10 refined 1.", "r²SCAN+rVV10": {"a_b_c_A": [5.044, 5.321, 5.119], "angles_deg": [83.9, 89.4, 86.7], "volume_per_cation_site_A3": 34.1, "by_element": {"Ga": {"coordination": 5.0, "bond_A": 1.945, "bader_charge_e": 2.01}, "Hf": {"coordination": 6.4, "bond_A": 2.109, "bader_charge_e": 2.72}, "Zr": {"coordination": 6.2, "bond_A": 2.114, "bader_charge_e": 2.67}, "O": {"coordination": 3.2, "bond_A": 2.091, "bader_charge_e": -1.35}}, "mean_stress_in_the_plane_GPa": -1.6}, "r²SCAN": {"a_b_c_A": [5.055, 5.343, 5.134], "angles_deg": [83.8, 89.5, 86.7]}, "PBEsol": {"a_b_c_A": [5.039, 5.322, 5.118], "angles_deg": [83.9, 89.3, 86.6]}, "LDA": {"a_b_c_A": [4.999, 5.266, 5.075], "angles_deg": [84.0, 89.2, 86.7]}, "gap_eV": {"r²SCAN+rVV10": 4.14, "r²SCAN": 4.17, "PBEsol": 3.67, "LDA": 3.65, "HSE06": 5.3}, "lowest_sites_found": [{"what": "anion vacancy", "bonded_sites": ["Ga", "Hf", "Zr"], "nearest_dopant_A": 2.1, "nearest_vacancy_A": 5.6}, {"what": "anion vacancy", "bonded_sites": ["Ga", "Zr", "Zr"], "nearest_dopant_A": 1.9, "nearest_vacancy_A": 5.6}]}, "antipolar orthorhombic (Pbca)": {"search": "PET-MAD relaxed 22 starts, of which 22 kept this phase, and r²SCAN+rVV10 refined 4.", "r²SCAN+rVV10": {"a_b_c_A": [5.188, 5.018, 4.972], "angles_deg": [88.7, 89.4, 88.4], "volume_per_cation_site_A3": 32.34, "by_element": {"Ga": {"coordination": 5.4, "bond_A": 1.985, "bader_charge_e": 2.02}, "Hf": {"coordination": 6.5, "bond_A": 2.107, "bader_charge_e": 2.71}, "Zr": {"coordination": 6.7, "bond_A": 2.134, "bader_charge_e": 2.68}, "O": {"coordination": 3.3, "bond_A": 2.101, "bader_charge_e": -1.35}}, "mean_stress_in_the_plane_GPa": -4.6}, "r²SCAN": {"a_b_c_A": [5.203, 5.033, 4.988], "angles_deg": [88.6, 89.4, 88.4]}, "PBEsol": {"a_b_c_A": [5.183, 5.015, 4.97], "angles_deg": [88.7, 89.3, 88.4]}, "LDA": {"a_b_c_A": [5.138, 4.972, 4.93], "angles_deg": [88.7, 89.2, 88.4]}, "gap_eV": {"r²SCAN+rVV10": 4.38, "r²SCAN": 4.39, "PBEsol": 3.85, "LDA": 3.82, "HSE06": 5.5}, "lowest_sites_found": [{"what": "anion vacancy", "bonded_sites": ["Ga", "Hf", "Hf"], "nearest_dopant_A": 2.1, "nearest_vacancy_A": 2.8}, {"what": "anion vacancy", "bonded_sites": ["Ga", "Ga", "Hf", "Hf"], "nearest_dopant_A": 2.2, "nearest_vacancy_A": 2.8}]}, "tetragonal (P4₂/nmc)": {"search": "PET-MAD relaxed 27 starts, of which 27 kept this phase, and r²SCAN+rVV10 refined 4.", "r²SCAN+rVV10": {"a_b_c_A": [5.137, 5.033, 5.063], "angles_deg": [87.5, 89.0, 88.8], "volume_per_cation_site_A3": 32.68, "by_element": {"Ga": {"coordination": 4.1, "bond_A": 1.889, "bader_charge_e": 1.98}, "Hf": {"coordination": 6.6, "bond_A": 2.123, "bader_charge_e": 2.73}, "Zr": {"coordination": 6.8, "bond_A": 2.145, "bader_charge_e": 2.69}, "O": {"coordination": 3.2, "bond_A": 2.102, "bader_charge_e": -1.35}}, "mean_stress_in_the_plane_GPa": -2.6, "rms_shift_from_the_pure_phase_A": 0.4, "share_of_Hf_and_Zr_with_eight_bonds_of_those_that_vacancies_allow": 0.38}, "r²SCAN": {"a_b_c_A": [5.155, 5.045, 5.075], "angles_deg": [87.5, 89.0, 88.8]}, "PBEsol": {"a_b_c_A": [5.132, 5.031, 5.06], "angles_deg": [87.5, 88.9, 88.8]}, "LDA": {"a_b_c_A": [5.084, 4.991, 5.018], "angles_deg": [87.5, 88.9, 88.8]}, "gap_eV": {"r²SCAN+rVV10": 4.33, "r²SCAN": 4.35, "PBEsol": 3.77, "LDA": 3.78, "HSE06": 5.47}, "lowest_sites_found": [{"what": "anion vacancy", "bonded_sites": ["Ga", "Ga", "Hf", "Zr"], "nearest_dopant_A": 2.1, "nearest_vacancy_A": 3.2}, {"what": "anion vacancy", "bonded_sites": ["Ga", "Hf", "Hf", "Zr"], "nearest_dopant_A": 2.0, "nearest_vacancy_A": 3.2}]}, "best-oriented polar": {"search": "PET-MAD relaxed 5 starts, of which 0 kept this phase, and r²SCAN+rVV10 refined 1.", "r²SCAN+rVV10": {"a_b_c_A": [5.214, 5.042, 4.998], "angles_deg": [88.1, 88.8, 87.9], "volume_per_cation_site_A3": 32.8, "by_element": {"Ga": {"coordination": 5.0, "bond_A": 1.946, "bader_charge_e": 2.01}, "Hf": {"coordination": 6.4, "bond_A": 2.108, "bader_charge_e": 2.72}, "Zr": {"coordination": 6.4, "bond_A": 2.12, "bader_charge_e": 2.68}, "O": {"coordination": 3.2, "bond_A": 2.092, "bader_charge_e": -1.35}}, "mean_stress_in_the_plane_GPa": -5.5}, "r²SCAN": {"a_b_c_A": [5.234, 5.059, 5.016], "angles_deg": [88.0, 88.8, 87.8]}, "gap_eV": {"r²SCAN+rVV10": 4.35, "r²SCAN": 4.37, "HSE06": 5.49}}, "non-polar orthorhombic (Pbcn)": {"not_found": "It wasn't found without stress, so it wasn't tried as a film."}}, "r²SCAN+rVV10_structure_of_the_polar_start's_end": {"cell_A": [[10.43, 0.243, 0.233], [0.138, 10.072, 0.233], [0.138, 0.243, 10.151]], "fractional_positions": {"Ga": "0.9867 0.9871 0.9937; 0.2448 0.5153 0.2677; 0.5081 0.5123 0.5236; 0.5080 0.7161 0.7435", "Hf": "0.0126 0.9980 0.4846; 0.9789 0.2190 0.7342; 0.9992 0.4861 0.4888; 0.9955 0.7458 0.2398; 0.2476 0.2699 0.5247; 0.2314 0.7376 0.4936; 0.4997 0.2832 0.2912; 0.4850 0.2541 0.7610; 0.5169 0.5190 0.0090; 0.4907 0.7392 0.2690; 0.7250 0.9889 0.7636; 0.7602 0.2386 0.9940; 0.7569 0.2306 0.4958; 0.7669 0.7395 0.9996", "Zr": "0.9960 0.2313 0.2303; 0.0021 0.4827 0.9910; 0.9929 0.7330 0.7438; 0.2659 0.0263 0.2685; 0.2453 0.0389 0.7824; 0.2688 0.2824 0.0414; 0.2608 0.5217 0.7771; 0.2533 0.7549 0.0214; 0.5138 0.0271 0.0413; 0.5013 0.0073 0.5142; 0.7453 0.9887 0.2664; 0.7535 0.4913 0.2510; 0.7498 0.4943 0.7518; 0.7628 0.7346 0.5041", "O": "0.1626 0.1335 0.1355; 0.1094 0.1402 0.3791; 0.1391 0.1166 0.6265; 0.0809 0.1007 0.8764; 0.0997 0.3767 0.1368; 0.1671 0.4060 0.3943; 0.0783 0.3564 0.6227; 0.1649 0.3858 0.8977; 0.1547 0.6308 0.1559; 0.0849 0.6501 0.4027; 0.1473 0.6131 0.6410; 0.1106 0.6378 0.8930; 0.0867 0.8660 0.0925; 0.1521 0.8853 0.3586; 0.0950 0.8605 0.6136; 0.2497 0.8580 0.8434; 0.4118 0.1576 0.1589; 0.3576 0.1367 0.4025; 0.3880 0.1192 0.6499; 0.3526 0.1298 0.9111; 0.3513 0.4012 0.1734; 0.4161 0.3798 0.4430; 0.3206 0.3562 0.6814; 0.4166 0.3807 0.9139; 0.4116 0.6576 0.1151; 0.3362 0.6348 0.3584; 0.3949 0.6357 0.6199; 0.3772 0.6378 0.8777; 0.3468 0.9061 0.1181; 0.3928 0.8702 0.4223; 0.6608 0.1282 0.1328; 0.6075 0.1317 0.3872; 0.6367 0.1296 0.6367; 0.5976 0.1506 0.8930; 0.5969 0.3979 0.1562; 0.6602 0.3731 0.3916; 0.5771 0.4026 0.6631; 0.6681 0.4007 0.9111; 0.6525 0.6433 0.1414; 0.5959 0.6240 0.3955; 0.6489 0.6361 0.6386; 0.6178 0.6494 0.8839; 0.5753 0.9068 0.2002; 0.6573 0.8912 0.4363; 0.5381 0.8923 0.6943; 0.6537 0.9015 0.9368; 0.9067 0.1073 0.1058; 0.8600 0.1178 0.3629; 0.8890 0.0975 0.6112; 0.8343 0.1179 0.8548; 0.8503 0.3608 0.1243; 0.9088 0.3617 0.3736; 0.8299 0.3501 0.6318; 0.9135 0.3544 0.8732; 0.9058 0.6141 0.1203; 0.8523 0.6147 0.3692; 0.8994 0.6053 0.6235; 0.8626 0.6105 0.8721; 0.8316 0.8511 0.1517; 0.9038 0.8662 0.3898; 0.8210 0.8441 0.6622; 0.9125 0.8622 0.8908"}}, "notes_on_the_results": {"doubts": ["The cell that is listed as the monoclinic phase is strongly distorted, and lies 25% of the way to the polar phase.", "The cell that is listed as tetragonal is so only on average. It has distorted with the cell's own period, and only 38% of the Hf and Zr that could have eight bonds keep them. An undistorted tetragonal phase would lie higher.", "The cell that is listed as the best-oriented polar phase is strongly distorted, and lies 32% of the way to the tetragonal phase.", "In PBEsol, the best-oriented polar phase relaxed to a structure nearer to the tetragonal phase. It ended 0.35 Å rms from the pure tetragonal phase, with 3 atoms over 0.7 Å from its sites, and 29% of the way to the polar phase.", "In LDA, the best-oriented polar phase relaxed to a structure nearer to the tetragonal phase. It ended 0.34 Å rms from the pure tetragonal phase, with 3 atoms over 0.7 Å from its sites, and 27% of the way to the polar phase."]}, "run_times": ["one phase's search with PET-MAD, and its r²SCAN+rVV10 relaxations in our DFT code, 5 runs (94 atoms): 1,280 to 3,636 s each on 4 vCPUs (AMD EPYC).", "one phase's search with PET-MAD, and its r²SCAN+rVV10 relaxations in our DFT code, 5 runs (94 atoms): 2,052 to 5,879 s each on 8 vCPUs (AMD EPYC, Intel Xeon).", "tighter r²SCAN+rVV10 relaxations of the phases in our DFT code, 5 runs (94 atoms): 62 to 101 s each on 8 vCPUs (AMD EPYC, AMD EPYC 9755).", "one phase's r²SCAN+rVV10 relaxations in our DFT code as a clamped film, with starts and steps from PET-MAD, 5 runs (94 atoms): 224 to 891 s each on 8 vCPUs (AMD EPYC 9755, Intel Xeon).", "r²SCAN+rVV10 single points in our DFT code, with a search for lower electronic states and Bader charges (94 atoms): 968 s on 8 vCPUs (AMD EPYC 9755).", "the phases, bands and saddle relaxed again in r²SCAN, in our DFT code, with steps from PET-MAD (94 atoms): 292 s on 8 vCPUs (AMD EPYC 9755).", "tighter r²SCAN relaxations of the phases in our DFT code (94 atoms): 278 s on 8 vCPUs (AMD EPYC 9755).", "r²SCAN single points in our DFT code, with a search for lower electronic states (94 atoms): 493 s on 8 vCPUs (AMD EPYC 9755).", "the phases, bands and saddle relaxed again in PBEsol, in our DFT code, with steps from PET-MAD (94 atoms): 243 s on 8 vCPUs (AMD EPYC 9755).", "tighter PBEsol relaxations of the phases in our DFT code (94 atoms): 135 s on 8 vCPUs (AMD EPYC 9755).", "PBEsol single points in our DFT code, with a search for lower electronic states (94 atoms): 73 s on 8 vCPUs (AMD EPYC 9755).", "the phases, bands and saddle relaxed again in LDA, in our DFT code, with steps from PET-MAD (94 atoms): 312 s on 8 vCPUs (AMD EPYC 9755).", "tighter LDA relaxations of the phases in our DFT code (94 atoms): 127 s on 8 vCPUs (Intel Xeon 6975P-C).", "LDA single points in our DFT code, with a search for lower electronic states (94 atoms): 81 s on 8 vCPUs (AMD EPYC 9755).", "HSE06 single points in our DFT code, with a search for lower electronic states (94 atoms): 36 s on one H100."]}